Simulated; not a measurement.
{"series": "Loss of C2H4 from B(C2H4)Z3 as a neutral molecule, in the gas", "what_changes": "the ligand Z, which stays", "about": "These values are gathered from the members' own records, and the series may have further members that aren't given here. A pair of members is compared in the methods that have both. The methods disagree on it if two put it in opposite orders, each by more than any stated margin, and it's otherwise too close to tell if one is within that margin. Signs are counted likewise. A percentage is null where the mean size is within the margin. Agreement between methods doesn't show that they're right.", "quantities": [{"quantity": "the reaction's enthalpy at 298 K, in kJ/mol", "methods_and_checks": ["Single points, in Gaussian bases, on PBE0-D3(BJ) structures, with shared vibrational and spin–orbit terms. CCSD(T) is in a triple-zeta basis, with MP2's correction to quadruple zeta. A member may never have been made. The check that follows covers only the members that are marked as within it. On 25 measured binding enthalpies of neutral ligands (mostly CO on transition metals, and amines and ethers on group 13), ωB97M-V is off by a mean of 13 kJ/mol (12%), and misses the marks that were set beforehand."], "members": [{"member": "BMe3(C2H4) (Z = Me)", "note": "It's within the check. In the lowest form found, C2H4 is only loosely held, over 1.3 times the sum of the covalent radii from the centre.", "ωB97M-V": 4.3, "PBE0-D3(BJ)": 4.4, "r²SCAN-D4": 4.4, "ωB97M(2)": 3.2, "CCSD(T)": 4.5}, {"member": "BF3(C2H4) (Z = F)", "note": "It's within the check. In the lowest form found, C2H4 is only loosely held, over 1.3 times the sum of the covalent radii from the centre.", "ωB97M-V": 11.1, "PBE0-D3(BJ)": 10.0, "r²SCAN-D4": 12.5, "ωB97M(2)": 9.5, "CCSD(T)": 9.1}, {"member": "BCl3(C2H4) (Z = Cl)", "note": "It's within the check. In the lowest form found, C2H4 is only loosely held, over 1.3 times the sum of the covalent radii from the centre.", "ωB97M-V": 7.1, "PBE0-D3(BJ)": 7.1, "r²SCAN-D4": 6.6, "ωB97M(2)": 6.0, "CCSD(T)": 6.2}, {"member": "BBr3(C2H4) (Z = Br)", "note": "It's within the check. In the lowest form found, C2H4 is only loosely held, over 1.3 times the sum of the covalent radii from the centre.", "ωB97M-V": 6.6, "PBE0-D3(BJ)": 6.9, "r²SCAN-D4": 5.5, "ωB97M(2)": 5.5, "CCSD(T)": 7.2}], "agreement": {"margin": 4.0, "all methods": {"on_each_member's_sign": {"agree": 3, "disagree": 0, "too_close_to_tell": 1}, "on_each_pair's_order": {"agree": 1, "disagree": 0, "too_close_to_tell": 5}}, "PBE0-D3(BJ) against ωB97M-V": {"on_each_member's_sign": {"agree": 4, "disagree": 0}, "on_each_pair's_order": {"agree": 1, "disagree": 0, "too_close_to_tell": 5}, "mean_difference": -0.175, "mean_absolute_difference_as_percent_of_the_mean_size": 5.2, "mean_absolute_difference_in_changes_between_members_as_percent_of_their_mean_size": null}, "r²SCAN-D4 against ωB97M-V": {"on_each_member's_sign": {"agree": 4, "disagree": 0}, "on_each_pair's_order": {"agree": 2, "disagree": 0, "too_close_to_tell": 4}, "mean_difference": -0.025, "mean_absolute_difference_as_percent_of_the_mean_size": 10.7, "mean_absolute_difference_in_changes_between_members_as_percent_of_their_mean_size": null}, "ωB97M(2) against ωB97M-V": {"on_each_member's_sign": {"agree": 3, "disagree": 0, "too_close_to_tell": 1}, "on_each_pair's_order": {"agree": 1, "disagree": 0, "too_close_to_tell": 5}, "mean_difference": -1.22, "mean_absolute_difference_as_percent_of_the_mean_size": 16.8, "mean_absolute_difference_in_changes_between_members_as_percent_of_their_mean_size": null}, "CCSD(T) against ωB97M-V": {"on_each_member's_sign": {"agree": 4, "disagree": 0}, "on_each_pair's_order": {"agree": 1, "disagree": 0, "too_close_to_tell": 5}, "mean_difference": -0.525, "mean_absolute_difference_as_percent_of_the_mean_size": 12.7, "mean_absolute_difference_in_changes_between_members_as_percent_of_their_mean_size": null}}}]}